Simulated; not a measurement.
{"formula": "Mg7Ag5In", "space_group": "Imm2", "property": "orbital make-up of the electronic states", "method": {"name": "r²SCAN, with Löwdin's projections of the states", "program": "our DFT code", "known_error": "In our tests on 61 crystals, our DFT code and VASP agreed within 0.05 eV on a centre and 1 point on a share nine times in ten, but another choice of orbitals often changes a share by 10 to 60% of itself, and typically moves a centre by 0.1 eV, or by 0.3 for an early metal's d and 0.7 for a metal's p."}, "notes": ["Our DFT code projects the states on free atoms' orbitals, made orthogonal by Löwdin's method, and our own script averages over energy, so counts and shares are approximate.", "A shell's centre is the mean energy of the middle 80% of its filled states, over all its element's atoms, and its marks are the means around their 10% and 90% points. Its count includes its share of the bonds, so a formally empty shell has one too.", "Energies are from the Fermi level, and states are counted down to −12 eV, or −17 for In 5s and In 5p. A shell may have gaps between its marks, so its centre is a mean and needn't be a level. Weight in a distant band can pull a mark far out, and the centre too.", "Densities of states are of both spins, and are converged to about 5%, except beside narrow peaks and in dips. Those at the Fermi level are averaged over about 0.1 eV, so beside a steep edge they take in its tail.", "These states are calculated without spin–orbit coupling, which would split In 5p."], "caution": "Some of these results are doubtful; see the notes after them.", "values": {"filled_shells": {"Ag 4d": {"electrons_per_atom": 9.9, "centre_eV": -5.44, "lower_mark_eV": -6.3, "upper_mark_eV": -4.5}, "In 5s": {"electrons_per_atom": 1.6, "centre_eV": -5.65, "lower_mark_eV": -7.9, "upper_mark_eV": -2.0}, "In 5p": {"electrons_per_atom": 3.5, "centre_eV": -2.64, "lower_mark_eV": -6.0, "upper_mark_eV": -0.6}}, "states_at_the_fermi_level_per_eV_per_atom": 0.24, "mean_states_per_eV_per_atom_in_ranges_from_the_fermi_level": {"−1.5 to 0 eV": 0.32, "−0.3 to 0 eV": 0.25, "0 to 0.3 eV": 0.24, "0 to 1.5 eV": 0.33}, "shares_at_the_fermi_level_percent": {"In 5p": 14, "Ag 4d": 4, "In 5s": 3, "the rest": 80}, "states_at_the_fermi_level_per_eV_per_atom_of_its_element": {"Ag 4d": 0.022, "In 5s": 0.08, "In 5p": 0.43}}, "structure": {"cell": {"a": 5.543, "b": 9.661, "c": 9.731}, "sites": [["Mg", "2a", 0, 0, 0], ["Mg", "2a", 0, 0, 0.3592], ["Mg", "2b", 0, 0.5, 0.0364], ["Mg", "4d", 0, 0.3176, 0.7889], ["Mg", "4d", 0, 0.336, 0.3067], ["Ag", "2b", 0, 0.5, 0.5628], ["Ag", "8e", 0.2489, 0.2406, 0.5442], ["In", "2a", 0, 0, 0.6898]], "relaxed_in": "r²SCAN", "starting_structure": "a calculated one from the Alexandria database"}, "ground_state": {"method": "r²SCAN", "program": "our DFT code", "energy_above_hull_meV_per_atom": 71, "magnetic_order": "none"}, "notes_on_the_results": {"notes": ["Within 1.5 eV of the Fermi level the density of states, per eV and atom and averaged over about 0.1 eV, is highest (0.42) at +0.50 eV. Within 1.5 eV of the Fermi level it is lowest (0.22) at +0.10 eV.", "The rest of the states lies in shells that aren't named, such as most elements' outer s, or in no orbital, as between the atoms. At the Fermi level it is so large that the named shells are a poor description. Most metals' empty p shells aren't projected on, so their neighbours' counts and shares take in part of that weight."]}, "run_times": {"this_property": ["Our DFT code, r²SCAN single point with density of states (13 atoms, 8×8×8 k-mesh, 14×14×14 k-mesh for the density of states): 90 s on 16 vCPUs (AMD EPYC)."]}}